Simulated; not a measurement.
{"property": "adsorption energy", "adsorbate": "Mo(C6H6)2", "adsorbate_name": "bis(benzene)molybdenum", "adsorbate_formula": "C12H12Mo", "surface": "bare monoclinic WO₃(001)", "series": ["Adsorption of compounds of Mo on bare monoclinic WO₃(001), changing the ligands", "Adsorption of Mo(C6H6)2 on bare oxides, changing the oxide"], "definition": "The energy of the slab with one adsorbate, less those of the relaxed clean slab and the free adsorbate, so that a negative one means binding. It has no zero-point, thermal or spin–orbit term.", "method": "Plane-wave PAW DFT, with a dipole correction and Gaussian smearing of 0.01 eV, extrapolated to none. r²SCAN+rVV10 relaxed the slabs at a cutoff of 570 eV with a shifted 2×2 mesh. rev-vdW-DF2, RPBE-D3 and HSE06-D3 are self-consistent single points on those structures, at 510 eV. D3 is the dftd3 library's, with zero damping for RPBE and Becke–Johnson damping for HSE06. The free adsorbate is in a box, at Γ, relaxed from a conformer that the learned potential OrbMol chose. The DFT code's cutoffs are the middle of a smooth edge, and its single points have its search for lower electronic states. Its runs with the adsorbate are spin-polarised, with a free moment. This state may have a partly filled band, so it and the clean slab also had single points with a shifted 4×4 mesh. Those lower its energy in r²SCAN+rVV10 by 0.14 eV (7% of the first value), and give the values here. The structures were relaxed on the first mesh, from which the levels, moments and other properties come too. The lowest few structures were ranked again on the denser mesh, which gives the other relaxed structures' energies.", "slab": "The slab was cut from the bulk crystal, with 4 layers of octahedra, of which the lowest 2 are held. Half of the outer W keep their upright O. Its back is bare and relaxed. Its cell has 96 O and 32 W, and one adsorbate on one side, which is 0.92 per nm².", "search": "The learned potential PET-MAD with D3 and another learned potential proposed poses from 240 starts and 48 further moves. DFT took a few steps in 14 trials, and went on to relax 5. The search was for the whole molecule, and didn't look for its reactions, whose products may lie much lower. A further search with PET-MAD, from 80 more starts, let the molecule's ligands slip on its metal, and DFT's trials include its best whole poses. Starts were put in contact, so a barrier may lie between the gas and a structure here.", "known_errors": "Against 25 measured energies of small molecules on bare MgO, TiO₂ and ZnO, r²SCAN+rVV10 passed our check. It missed them by 0.12 eV on average (20% of their mean), always binding too strongly, and changes between like cases by 0.08 eV (23%). The other methods' errors in the energies were 9% in rev-vdW-DF2, 17% in RPBE-D3, 24% in HSE06-D3 and 19% in ωB97M-V. None of those adsorbates had Mo, so this case counts as unchecked. In 76 adsorptions of molecules on silicon and, less often, its oxide and nitride, mostly weak ones, the mean differences from our values corrected to CCSD(T) were 8% (0.05 eV) for r²SCAN+rVV10, 10% for rev-vdW-DF2, 12% for ωB97M-V, 15% for RPBE-D3 and 17% for HSE06-D3. In 70 random cases, two searches that were at least as thorough as this one differed by over 0.05 eV in five (by up to 1.2 eV, or about 50%), and in a sixth only one of them found a minimum with the molecule whole. So a lower structure is missed in a few per cent or more. In 25 cases, 1.3 to 2 times the area moved the energy by 0.02 eV on average (1%), and 0.19 at most. In 27 cases on nine crystalline faces, a slab half as thick again moved it by 0.01 eV on average (1%) and 0.08 at most, but on rutile TiO₂(110) the thickness moved it by up to 0.3 eV (12%).", "notes": ["The crystal's relaxed lattice is up to 2.5% from the measured one (Acta Cryst. B 25, 1420), and the slab's W planes lie 3 to 4% further apart than in that relaxed crystal."], "doubts": ["Some of these results are doubtful; see the notes after them."], "why_null": {"HSE06-D3": "It was run only on the first mesh, which is too coarse for this state."}, "energy_from_the_free_adsorbate_on_the_first_mesh_which_is_too_coarse_eV": {"r²SCAN+rVV10": -2.03, "rev-vdW-DF2": -1.71, "RPBE-D3": -1.85, "HSE06-D3": -2.1}, "in_r²SCAN+rVV10": {"geometry": {"about": "A bond here is a distance within 0.4 Å of the sum of two covalent radii, or 0.3 Å with H, and a partial one within about 0.7 Å.", "binding": "Its C is near enough to the surface's W for a long or partial bond.", "bonds_to_the_surface": {"adsorbate C (which had bonds to 2 C, 1 H and 1 Mo) to surface W (which had bonds to 5 O)": {"ang": [3.07]}}, "height_of_its_lowest_C_over_the_outermost_O_ang": 0.58, "its_most_changed_bonds_free_and_adsorbed_ang": {"Mo–C": [[2.276, 2.227], [2.277, 2.322], [2.277, 2.32], [2.277, 2.318]]}, "largest_move_in_the_slab_but_for_H_ang": {"O": 0.08}, "shortest_distance_to_its_periodic_images_ang": 5.19}, "parts_of_the_energy_on_the_first_mesh_eV": {"straining_the_slab": 0.13, "straining_the_adsorbate": 0.16, "between_its_periodic_images_without_the_slab": -0.02, "joining_the_two_in_those_shapes": -2.3}, "rVV10's_term_within_the_whole_eV": -0.56, "bader_charges_e": {"net_on_the_adsorbate's_atoms": 0.94, "at_its_closest_bonds_before_and_after": {"adsorbate C (which had bonds to 2 C, 1 H and 1 Mo)": [-0.11, -0.16], "surface W (which had bonds to 5 O)": [3.13, 3.08]}}, "dipole_of_the_free_adsorbate_debye": 0.0, "shift_of_the_vacuum_level_on_adsorption_eV": -3.39, "moments_muB": {"free_adsorbate": 0.0, "clean_slab": 0.0, "slab_with_the_adsorbate": 2.0, "of_which_on_the_adsorbate_by_hirshfeld": 0.99, "largest_on_an_atom_of_the_slab": {"W": 0.12}}, "other_relaxed_structures": [{"binding": "No atom of it is within bonding distance of the surface, and it has no ordinary hydrogen bond.", "energy_from_the_same_zero_eV": -2.16}, {"binding": "No atom of it is within bonding distance of the surface, and it has no ordinary hydrogen bond.", "energy_from_the_same_zero_eV": -2.11}], "structure": {"about": "In Å, from the slab's nearest atom, with z along the outward normal.", "cell_ang": [[10.416, 0.0, 0.0], [-0.042, 10.416, 0.0], [0.0, 0.0, 37.0]], "adsorbate": ["Mo -1.60 2.61 2.75", "C -2.58 1.49 1.02", "C -2.02 2.71 0.56", "C -2.45 3.95 1.11", "C -3.40 3.95 2.16", "C -3.91 2.73 2.65", "C -3.52 1.50 2.07", "H -2.23 0.56 0.60", "H -1.20 2.71 -0.14", "H -2.02 4.87 0.74", "H -3.71 4.89 2.59", "H -4.62 2.74 3.48", "H -3.93 0.57 2.43", "C -0.75 2.53 4.87", "C -0.53 1.27 4.24", "C 0.16 1.22 2.99", "C 0.61 2.42 2.38", "C 0.37 3.67 3.00", "C -0.31 3.73 4.25", "H -1.31 2.57 5.80", "H -0.91 0.37 4.69", "H 0.27 0.29 2.46", "H 1.06 2.38 1.40", "H 0.64 4.58 2.48", "H -0.53 4.68 4.70"], "nearest_atoms_of_the_slab": ["O 0.00 0.00 0.00", "O -0.95 3.76 -2.29", "O 0.29 4.77 -0.06", "O -1.17 1.19 -2.19", "W -2.41 2.59 -2.48", "O -4.87 -0.34 -0.01", "O -3.70 1.40 -1.78", "O -5.20 5.16 0.00", "O -1.18 6.38 -1.77", "O -3.50 3.98 -1.83", "W 0.29 5.13 -1.73", "O 1.48 1.45 -1.77", "W 0.25 -0.01 -1.69", "O -3.74 6.64 -1.77", "O -3.47 -1.25 -2.20", "W -4.91 -0.07 -1.69", "O -0.90 -1.48 -2.16", "O 1.72 3.97 -2.25", "W -4.98 5.20 -1.68"]}}, "orbital_levels_from_the_vacuum_eV": {"about": "A thin slab's edges differ from a thick crystal's, and may be those of either face. An empty level within 1.2 eV of the vacuum is left out.", "r²SCAN+rVV10": {"clean_slab_over_the_whole_zone": {"highest_filled": -8.24, "lowest_empty": -6.9}, "free_adsorbate": {"highest_filled": -3.15, "lowest_empty": -1.27}, "clean_slab_on_the_mesh": {"highest_filled": -8.37, "lowest_empty": -6.31}, "with_the_adsorbate_on_the_mesh": {"highest_filled": -3.04, "lowest_empty": -2.93, "shares_of_those_on_the_adsorbate": [0.0, 0.99]}}, "HSE06": {"clean_slab_over_the_whole_zone": {"highest_filled": -8.99, "lowest_empty": -6.78}, "free_adsorbate": {"highest_filled": -3.77}, "clean_slab_on_the_mesh": {"highest_filled": -9.12, "lowest_empty": -6.17}, "with_the_adsorbate_on_the_mesh": {"highest_filled": -3.15, "lowest_empty": -2.75, "shares_of_those_on_the_adsorbate": [0.0, 0.0]}}}, "notes_on_the_results": {"doubts": ["In HSE06, the DFT code gave the warning gap_may_close for the slab with the adsorbate.", "With the adsorbate the slab has little or no gap in r²SCAN+rVV10, so the energy may depend more than usual on the cell, the mesh and the functional."]}, "runs_below": "They are those on the slab with its adsorbate, and any that ran out of memory. The references' had like inputs, and are left out with their warnings. The first steps were stopped after six on purpose, which the DFT code can call a failure.", "run_times": ["relaxations with a learned potential, and not DFT (153 atoms): 46 s on one shared H100.", "search for poses with the learned potential PET-MAD-S 1.6.0 and D3, 2 runs (153 atoms): 1,942 to 2,268 s each on 16 vCPUs (AMD EPYC).", "r²SCAN+rVV10 first steps from several poses in the DFT code, 4 runs (153 atoms): 1,789 to 4,013 s each on 8 vCPUs (Intel Xeon).", "r²SCAN+rVV10 relaxation, 5 runs (153 atoms): 1,469 to 2,889 s each on 8 vCPUs (Intel Xeon).", "r²SCAN+rVV10 single point, 6 runs (153 atoms): 692 to 3,010 s each on 16 vCPUs (AMD EPYC, Intel Xeon).", "r²SCAN+rVV10 relaxation, 3 runs (153 atoms): 1,039 to 2,933 s each on 16 vCPUs (AMD EPYC, Intel Xeon).", "rev-vdW-DF2 and RPBE single points (153 atoms): 612 s on 16 vCPUs (Intel Xeon).", "HSE06 single point (153 atoms): 3,317 s on 32 vCPUs (Intel Xeon).", "r²SCAN+rVV10 single point, 3 runs (153 atoms): 1,986 to 3,524 s each on 32 vCPUs (AMD EPYC, Intel Xeon).", "rev-vdW-DF2 single point (153 atoms): 500 s on 32 vCPUs (Intel Xeon).", "RPBE single point (153 atoms): 906 s on 32 vCPUs (Intel Xeon)."]}